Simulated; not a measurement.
{"formula": "K2Pt(H2O2)(CN)4", "space_group": "C2/c", "property": "band gap under pressure", "method": {"name": "r²SCAN, from cells of slightly less and more volume with the shape and atoms relaxed, at 0 K", "program": "dft", "known_error": "In our tests of r²SCAN on nine mostly stiff crystals without moments, the gap's dE/d ln V was on average 1.0 eV from the measured one and its dE/dP 7 meV per GPa, though a soft crystal's error per GPa can be many times that."}, "notes": ["The slopes leave out spin–orbit coupling, which can change them.", "The remaining notes are on the crystal's structure and ground state.", "In our tests on compounds of Rh, Ir, Pd, Pt or Au with oxygen or a halogen, the gap in r²SCAN was typically 30 to 50% narrower than HSE06's, which may itself be too wide.", "With spin–orbit coupling a gap in r²SCAN is usually too narrow, so it needn't be nearer the real one than the gap without."], "values": {"gap_slope_with_pressure_meV_per_GPa": -426, "gap_slope_with_log_volume_eV": 7.02, "least_direct_gap_slope_with_log_volume_eV": 7.02, "hydrostatic_bulk_modulus_GPa": 16.5}, "structure": {"cell": {"a": 13.403, "b": 11.192, "c": 6.532, "beta": 105.38}, "sites": [["K", "8f", 0.1666, 0.358, 0.1994], ["Pt", "4a", 0, 0, 0], ["C", "8f", 0.0537, 0.1651, 0.5182], ["C", "8f", 0.1429, 0.0634, 0.0742], ["O", "8f", 0.0558, 0.4442, 0.7903], ["N", "8f", 0.0839, 0.2629, 0.5251], ["N", "8f", 0.2267, 0.1014, 0.1172], ["H", "8f", 0.0757, 0.3838, 0.6977]], "relaxed_in": "r²SCAN", "starting_structure": "a calculated one from the Open Quantum Materials Database"}, "ground_state": {"method": "r²SCAN", "program": "dft", "energy_above_hull_meV_per_atom": 330, "band_gap_eV": 1.75, "band_gap_with_spin_orbit_eV": 1.61, "magnetic_order": "none"}, "notes_on_the_results": {"notes": ["With 2% less and more volume (steps of 0.02 in ln V), and the shape and atoms relaxed, the pressure changes by +0.35 and −0.31 GPa, which is a bulk modulus of 16.5 GPa. Each 1% of volume changes a by 0.19%, b by 0.05% and c by 0.68%, and the angles too.", "The r²SCAN gap changes by −143 meV when squeezed and by +138 meV when stretched, so dE/d ln V is 7.02 eV and dE/dP is −425.6 meV per GPa.", "The gap stays direct, so the least direct gap has nearly the same slope."]}, "run_times": {"this_property": ["r²SCAN relaxation in a fixed cell, 7 runs (30 atoms, 90 k-points): from 15 s (2 steps) to 44 s (6 steps) on 16 vCPUs (AMD EPYC), summing to 2.7 min.", "r²SCAN single point with band energies, 3 runs (30 atoms, 24 k-points, bands at 50 k-points): 11 to 14 s each on 16 vCPUs (AMD EPYC), summing to 36 s.", "Together these used 53 vCPU-minutes."]}}